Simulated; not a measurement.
{"formula": "Hf3Rh2Sn3", "space_group": "P-62m", "property": "optical response and colour of a metal", "method": {"name": "r²SCAN", "program": "dft", "known_error": "In our tests on 21 metals, its reflectance near 633 nm missed the measured one by 4 percentage points in the median, but by 19 to 28 in copper, TiN and AuAl₂, and in an earlier test by 38 in VN."}, "notes": ["The spectrum is that of independent particles, without local fields or spin–orbit coupling. The free electrons' damping isn't calculated, but taken as 0.1 eV. The transitions between bands are smeared by 0.1 eV, and their lifetimes, which would smooth peaks and dips, are left out.", "A reflectance is a flat surface's at normal incidence, and the colour is that of its mirror reflection in daylight. They and ε are means over polarisations. The film is free-standing and has that mean ε, and the sunlight is AM1.5G. The sphere is far smaller than the wavelength, and a value for a range is a mean over photon energy. The dip is the lowest clear local minimum from 390 to 750 nm, and its place is only rough.", "The lowest plasmon is taken as the first energy at which ε₁ rises through zero with an ε₂ under 2, or under 5 if that zero is sharp. The strongest peak of energy loss can lie far higher. Over 8 eV ε₁ often grazes zero, so the plasmon can be many eV wide, and another zero could have counted. Its energy hasn't been tested against measurement."], "structure": {"cell": {"a": 7.462, "c": 3.277}, "sites": [["Hf", "3f", 0.3957, 0, 0], ["Rh", "2d", "1/3", "2/3", 0.5], ["Sn", "3g", 0.7475, 0, 0.5]], "relaxed_in": "r²SCAN", "starting_structure": "a calculated one from the Alexandria database"}, "values": {"unscreened_plasma_energy_of_free_electrons_eV": 3.45, "least_unscreened_plasma_energy_over_polarisations_eV": 2.99, "polarisation_of_plasmon_and_onset": "along c", "lowest_plasmon_eV": 16.26, "interband_onset_eV": null, "reflectance_percent": {"450 nm": 51, "550 nm": 52, "633 nm": 55, "650 nm": 56}, "permittivity_at_633_nm": {"ε1": -0.85, "ε2": 20}, "dip_in_reflectance": {"wavelength_nm": 510, "reflectance_percent": 49}, "interband_ε2": {"0.5 eV": 51, "0.75 eV": 42, "1 eV": 63, "1.25 eV": 41, "1.5 eV": 33, "2 eV": 20, "3 eV": 20, "5 eV": 11}, "plasmonic_quality_−ε1/ε2_at_633_nm": 0.04, "colour_CIELAB": {"L*": 77, "a*": 3, "b*": 0, "C*": 3}, "sunlight_absorbed_by_an_opaque_piece_percent": 41, "daylight_through_a_10_nm_film_percent": 23, "width_of_hyperbolic_range_eV": 0.0, "absorption_of_a_small_sphere_in_water_um2_per_um3": {"400 to 700 nm": 12, "700 to 1350 nm": 4.0}, "mean_interband_ε2_from_800_to_2500_nm": 45}, "ground_state": {"method": "r²SCAN", "program": "dft", "energy_above_hull_meV_per_atom": 63, "magnetic_order": "none"}, "notes_on_the_results": {"notes": ["The free electrons' plasma energy is 3.45 eV (3.0 across c and 4.2 along c). The plasmon is given for light polarised along c, where the crystal conducts best. That polarisation's ε₁ first rises through zero at 0.54 eV, but with an ε₂ of 27 that is too damped to count as a plasmon. The lowest zero that is sharp, or has little loss, is the plasmon at 16.26 eV.", "Up to 8 eV, the mean ε₂ of the transitions between bands has a local peak of 63 at 1.0 eV. For light polarised along c, the ε₂ of the transitions between bands is already over 1 at 0.3 eV, the lowest energy that is looked at, so no onset is given. A clear window, in which it stays under 1 just above the plasmon, is looked for only where the plasmon lies under 5 eV.", "At 633 nm, by axis, ε is 3.0 + 19i across c and −8.5 + 22i along c. Depending on the polarisation, it reflects 51% across c and 64% along c, a contrast of 13 points.", "The absorption of a small sphere of it in water has no strong, clear peak between 0.5 and 5 eV, but rises to 48 μm² per μm³ by 5 eV. The sphere's plasmon needs ε₁ near −3.5 and a small ε₂.", "From 1.86 eV to 2.29 eV, ε₁ is negative for one polarisation and positive for another, and that is the widest of several such stretches. But to count as hyperbolic it has to be larger in size than ε₂ in both, and no such range is 0.05 eV wide. Within that stretch it comes nearest at 2.12 eV, where ε is 4.4 + 20i across c and −4.3 + 17i along c."]}, "run_times": {"this_property": ["r²SCAN single point with independent-particle optics (8 atoms, 468 k-points, 149 bands, k·p interpolation between the k-points): 2.2 min on 4 vCPUs (AMD EPYC)."]}}